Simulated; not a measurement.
{"film": "amorphous In–Ga–Zn oxide (In:Ga:Zn = 1:4:1)", "defect": "two H in an oxygen vacancy", "series": "Pairs of H in oxygen vacancies in amorphous In–Ga–Zn oxide (In:Ga:Zn = 1:4:1), from site to site", "method": "Plane-wave PAW DFT in our DFT code, at the one k-point (¼, ¼, ¼) and at the film's own fixed lattice. r²SCAN found the structures, with the middle of a smooth cutoff at 330 eV in the searches and then at 540 eV. HSE06, DD-PBE0 and HISS are single points at those structures, at 510 eV. DD-PBE0 has 1/ε∞ = 0.294 of exact exchange, by the film's calculated ε∞, and HISS is a double range-separated hybrid. An even number of electrons was relaxed without spin, and then tested for a lower magnetic state in r²SCAN, but in the hybrids only at saddles with a narrow gap. \"HSE06, relaxed\" is no single point, but has each structure converged again in HSE06. At each charge DFT relaxed starting structures about the site, and for a full shell that stayed there a learned potential proposed more. The lowest form at the site was taken, which needn't be the lowest in the cell. Where hops were searched, it then settled, step by step, into any lower minimum that it reaches with its electrons kept, either over less than 0.2 eV or, if that minimum is no hop away, by a way no higher than its lowest hop. Values are for the settled form unless they say otherwise. At charge 0 only forms with both H on metals were searched, and others may lie lower. At +2, which was searched less widely, the pair is H₂, or one H on metal with a hydroxyl near it. A formation energy has the Fermi level at the conduction edge, counts O from ½O₂ and H from ½H₂ at rest, and has Kumagai and Oba's correction for a charge's images. A level (q/q′) is the Fermi level at which those charges tie. Levels are counted from the same method's conduction edge in the perfect cell, with its atoms at rest, so a negative one is in the gap and a positive one in the band. That edge is at Γ, from a 2×2×2 mesh. Electrons that spread over more than a quarter of the atoms are the band's, and give no value. Atoms' shares and charges, lengths and harmonic wavenumbers are r²SCAN's. A free energy adds the ideal gas and three modes for each atom that comes or goes, and no other change in the film's vibrations or edges. To see whether the glass itself had relaxed, each full shell's form was undone, with any missing O put back in the best of up to 25 holes. A form one hop away wasn't, and may include such a gain. It's the end of one of the lowest few hops, and others may end lower. In, Ga and Zn count as bonded to O within 2.65, 2.35 and 2.5 Å, and to H within 2.45, 2.2 and 2.25. A bond to O is broken or made if it passes that by 0.15 Å on both sides. Coordinates are in Å from the O, the vacant site, the H or the middle of two H.", "film's_making": "The film is modelled by 8 cubic, periodic and stoichiometric cells of 174 atoms, with no surface and no hydrogen of their own. A learned potential cooled each from a melt, at 10 K/ps from 1,900 to 700 K, at no pressure. r²SCAN relaxed the cells to zero pressure, though a cube keeps a shear stress of about 1 GPa, and aged them: it put a vacancy (neutral, and +2) or a proton at each O, or a hydride beside each metal atom, relaxed, undid that and relaxed again, and kept any form that was over 0.04 eV lower with no O–O or metal–metal bond. A wider search can still find lower ones. A sputtered or ALD film isn't made so, and its structure may differ.", "known_errors": "At 34 sites r²SCAN's search was repeated with twice the effort and another seed. Of their 60 forms, 49 kept their energy within 0.05 eV. Seven came out lower, by up to 0.4 eV (about 30% of r²SCAN's gap), and four higher, by up to 0.75. Forms in five compositions were relaxed again in cells eight times as large, in r²SCAN at the lower cutoff and with no new search. Some bare vacancies then gave their electrons to the band, and fell by 0.4 to 1.5 eV (30% of r²SCAN's gap or more), so the small cell can hold forms that a film wouldn't. They were all three neutral ones whose filled level lay within 0.3 eV of the conduction edge, three of 13 from there to 0.7, and seven of nine at +1 within 0.6, but none of 13 deeper forms. With electrons kept at the defect, 39 levels moved by 0.05 eV (root mean square; 4% of that gap), and 81 formation energies by 0.06, but 20 others, in which more than five atoms move over 0.5 Å, by 0.18 (15%). At the same structures, 16 r²SCAN levels differed in VASP by 0.04 eV, and 40 formation energies by 0.07 (root mean squares; 3 and 5% of the gap). From each method's conduction edge, 29 levels lay on average 0.57 eV higher in r²SCAN than in the RPA with G₀W₀'s edge, and 0.40 higher in HSE06 (19 and 14% of G₀W₀'s gap). DD-PBE0's and HISS's differed from the RPA's by 2 and 5% of it (root mean squares), though their gaps are 17% wider.", "lab_check": "We found no measured thermodynamic level or formation energy of this defect in an amorphous film, so those and their trends with composition are unchecked. HSE06's gap of amorphous InGaZnO₄ is 21% under measured ones, and DD-PBE0's and HISS's are 8 to 9% over.", "cell": {"atoms": "In12 Ga48 Zn12 O102", "side_Å": 12.82, "film's_density_g/cm³": 5.53}, "site": "cell 2, site 164 (Ga3), an O that was chosen at random, apart from its cell's others", "that_O_in_the_perfect_film": {"its_metals_(and_how_many_O_each_has)": "Ga at 1.83 Å (4 O), Ga at 1.92 Å (4 O), Ga at 2.15 Å (5 O)", "Bader_charge_e": -1.33, "electron's_potential_energy_over_the_mean_at_O_eV": -0.16}, "cell's_gap_eV": {"r²SCAN": 1.83, "HSE06": 2.99, "DD-PBE0": 4.13, "HISS": 3.94, "HSE06, relaxed": 3.02}, "calculated_static_permittivity_in_the_correction": 11.9, "charges": [{"charge": "+2", "starting_structures": "31", "hydrogen_is": "one H on metal and a hydroxyl", "hydrogen": [{"nearest_O_Å": 2.761, "its_metals": "Ga at 1.56 Å (3 O)", "other_H_Å": 3.422, "Bader_charge_e": -0.4}, {"nearest_O_Å": 0.991, "next_O_Å": 1.71, "between_those_O_Å": 2.59, "nearest_O's_metals": "Ga at 2.01 Å (5 O), Ga at 2.11 Å (6 O), In at 2.25 Å (5 O)", "other_H_Å": 3.422, "Bader_charge_e": 0.62}], "from_the_chosen_site_Å": 1.03, "film's_change": {"furthest_move": "Ga by 1.01 Å", "move_over_0.5_Å": "1 Ga and 1 O", "bonds_made": "1 Ga–O"}, "H's_wavenumbers_cm⁻¹": [3219, 1900, 1124, 946, 679, 599], "formation_energy_eV": {"r²SCAN": 3.18, "HSE06": 3.56, "DD-PBE0": 4.56, "HISS": 4.63, "HSE06, relaxed": 3.61}, "of_which_the_images'_correction_in_r²SCAN_eV": 0.44, "to_add_for_a_free_energy_eV": {"for its O, against 0.2 bar of O₂": {"100 °C": -0.39}, "for its H, against 0.05 bar of H₂": {"100 °C": 0.76}, "note": "Those two gases can't be in equilibrium together. In H₂, water sets a far lower potential for O, which wasn't calculated."}}, {"charge": "+1", "starting_structures": "2, of which 1 gave electrons to the conduction band", "hydrogen_is": "H₂", "hydrogen": [{"nearest_O_Å": 2.682, "its_metals": "Ga at 2.20 Å (3 O)", "other_H_Å": 0.771, "Bader_charge_e": -0.07}, {"nearest_O_Å": 2.219, "other_H_Å": 0.771, "Bader_charge_e": -0.01}], "trapped_electrons": {"of_the_highest_filled_level": "Ga with 3 O has 31% (and gains 0.53 e)"}, "from_the_chosen_site_Å": 0.99, "film's_change": {"furthest_move": "Ga by 1.04 Å", "move_over_0.5_Å": "1 Ga", "bonds_made": "1 Ga–O"}, "trapped_electrons'_Kohn–Sham_level_eV": {"r²SCAN": -0.65, "HSE06": -1.22, "DD-PBE0": -2.24, "HISS": -1.86, "HSE06, relaxed": -1.25}, "formation_energy_eV": {"r²SCAN": 5.22, "HSE06": 5.54, "DD-PBE0": 6.12, "HISS": 6.42, "HSE06, relaxed": 5.57}, "of_which_the_images'_correction_in_r²SCAN_eV": 0.1}, {"charge": "0", "starting_structures": "39", "hydrogen_is": "two H on metals", "hydrogen": [{"nearest_O_Å": 2.303, "its_metals": "Ga at 1.57 Å (3 O), Zn at 1.77 Å (4 O)", "other_H_Å": 2.032, "Bader_charge_e": -0.41}, {"nearest_O_Å": 2.471, "its_metals": "Ga at 1.60 Å (3 O), Ga at 1.98 Å (3 O)", "other_H_Å": 2.032, "Bader_charge_e": -0.49}], "from_the_chosen_site_Å": 0.64, "film's_change": {"furthest_move": "Ga by 0.27 Å"}, "atoms_within_3.5_Å_xyz": "H 0.40 0.06 -0.93; H -0.40 -0.06 0.93; Ga -0.09 -1.37 -0.52; Ga -1.73 0.35 1.74; Zn 0.71 1.17 -2.28; O 0.48 -2.45 1.00; O -1.81 -1.86 -0.92; Ga 1.07 1.29 2.37; O -1.23 1.58 -2.11; O 2.62 0.24 1.54; Ga 1.85 -1.50 1.93; O 0.94 -2.46 -1.65; O 2.51 0.06 -1.86; Ga -2.14 2.18 -0.68; O -2.95 1.17 0.61; O 1.49 2.65 1.19; O -0.73 1.47 2.84; O -2.62 -1.30 1.82; Ga 3.46 0.01 -0.23", "H's_wavenumbers_cm⁻¹": [1974, 1778, 901, 798, 629, 610], "formation_energy_eV": {"r²SCAN": 4.3, "HSE06": 4.21, "DD-PBE0": 4.24, "HISS": 4.41, "HSE06, relaxed": 4.2}, "to_add_for_a_free_energy_eV": {"for its O, against 0.2 bar of O₂": {"100 °C": -0.39}, "for its H, against 0.05 bar of H₂": {"100 °C": 0.64, "250 °C": 0.88}, "note": "Those two gases can't be in equilibrium together. In H₂, water sets a far lower potential for O, which wasn't calculated."}}], "level_(+2/0)_from_the_conduction_edge_eV": {"r²SCAN": 0.56, "HSE06": 0.33, "DD-PBE0": -0.16, "HISS": -0.11, "HSE06, relaxed": 0.3}, "stable_charge_at_the_conduction_edge,_before_any_hop": {"r²SCAN": "+2", "HSE06": "+2", "DD-PBE0": "0", "HISS": "0", "HSE06, relaxed": "+2"}, "those_methods_agree_on_it": false, "formation_energy_of_this_site's_vacancy_with_no_H,_before_any_settling_elsewhere,_by_charge_eV": {"+2": {"r²SCAN": 3.93, "HSE06": 4.17, "DD-PBE0": 5.2, "HISS": 5.3, "HSE06, relaxed": 4.22}, "0": {"r²SCAN": 4.03, "HSE06": 3.86, "DD-PBE0": 3.94, "HISS": 4.22, "HSE06, relaxed": 3.86}}, "energy_of_filling_it_from_H₂,_for_each_H,_with_electrons_at_the_conduction_edge_eV": {"from charge 0 to 0": {"r²SCAN": 0.14, "HSE06": 0.18, "DD-PBE0": 0.15, "HISS": 0.09, "HSE06, relaxed": 0.17}, "from charge +2 to 0": {"r²SCAN": 0.19, "HSE06": 0.02, "DD-PBE0": -0.48, "HISS": -0.45, "HSE06, relaxed": -0.01}}, "note_on_the_runs": "A run of rough relaxations has up to four, with the time of all and the steps of the longest.", "run_times": ["rough r²SCAN relaxations of a search, in our DFT code, 27 runs (174 to 175 atoms): 48 to 778 s each on 8 vCPUs (AMD EPYC).", "relaxations with a learned potential, and not DFT, 2 runs (175 atoms): 9 s each on one shared H100.", "r²SCAN relaxation and single point, in our DFT code, 4 runs (174 to 175 atoms): 168 to 557 s each on 8 vCPUs (AMD EPYC, Intel Xeon).", "single points in HSE06, DD-PBE0, HISS, with the search for lower states, in our DFT code, 4 runs (174 to 175 atoms): 41 to 86 s each on one H100.", "HSE06 relaxation and single point, in our DFT code, 4 runs (174 to 175 atoms): 23 to 52 s each on one H100.", "r²SCAN force constants by finite differences, in our DFT code, 3 runs (174 to 175 atoms): 413 to 613 s each on 8 vCPUs (AMD EPYC, Intel Xeon).", "rough r²SCAN relaxations of a search, in our DFT code, 2 runs (175 atoms): 291 to 957 s each on 4 vCPUs (AMD EPYC, Intel Xeon).", "the molecule O₂ in each method, in our DFT code (2 atoms): 68 s on one H200.", "the molecule H₂ in each method, in our DFT code (2 atoms): 68 s on one H200.", "single points in r²SCAN, HSE06, DD-PBE0, HISS, with the search for lower states, in our DFT code (174 atoms): 160 s on one H100.", "single points in HSE06, with the search for lower states, in our DFT code (174 atoms): 41 s on one H100."]}